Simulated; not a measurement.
{"subject": "A step of wet etching: the Si–Si bond of SiH₂–SiH₂ in the ring SiH₂(SiH₂)₅, attacked in water by H₂O₂, as an oxidant, with 3 further water molecules", "context": "The cluster is a free molecule that stands for one site of amorphous silicon, with no lattice to hold it. The etchant is met in peroxide baths. Clusters and etchants are crossed systematically, so this needn't be a workable etch, and one step's rate isn't a film's etch rate.", "cluster_smiles": "[SiH2]1[SiH2][SiH2][SiH2:2][SiH2:1][SiH2]1", "etchant_smiles": "[OH:3][OH:4]", "numbered_atoms": "1 is the centre, 2 leaves it, and 3 or an atom like it attacks, and parts from 4. Protons on N, O, S and halogens are free to move, so the names are of the starting forms.", "total_charge": 0, "method": {"search": "A learned potential (OrbMol-v2), with a correction for the solvent that we fitted to DFT, searched at random for the complexes, intermediates and saddles, with protons passing directly or by way of the other molecules. It kept only paths on which the named etchant breaks the named bond, though a water may bind the centre too, and which leave the cluster's other bonds whole. So an attack by another of the molecules, on another bond or on a capping group may be faster. Most of that search ran on a quicker network that we taught to copy the potential, which then refined the lowest. All structures are closed shells, so no path by way of radicals, or of the solid's own electrons and holes, was searched.", "structures_and_vibrations": "B3LYP-D4 in PySCF, in a C-PCM continuum of water with SMD's radii (but at least 2 Å for metals), then converged the lowest candidates, followed each saddle downhill to both its ends by relaxations in short steps, and gave the vibrations, by differences of its forces. Its basis is def2-SVP on H to F, and def2-TZVP on heavier atoms without the main groups' f functions, with diffuse functions on N, chalcogens and halogens. Every structure, vibration and energy here is from DFT or beyond. ", "energies": "Final energies are single points by PySCF, in the def2-TZVPD basis with density fitting, in SMD's continuum of water at 25 °C, with SMD18's radii for Br and I and at least 2 Å for each metal. Elements past Kr have def2's scalar-relativistic core potentials, and there is no other relativity, no spin–orbit coupling and no counterpoise correction. The second continuum is C-PCM, with 1.2 times the van der Waals radii (1.32 Å for H, and at least 2.4 Å for metals) and no surface tensions. The values in a vacuum are on the same structures. There most ions with two or more negative charges don't bind their last electrons, which only the basis holds in. CCSD(T) is a composite estimate of its basis limit in a vacuum, with ωB97M-V's solvation energy added: Hartree–Fock in quadruple zeta, MP2's correlation extrapolated from triple and quadruple zeta (both by PySCF), and Psi4's DLPNO-CCSD(T) less its local MP2 in triple zeta, with its normal cut-offs, but for a tight one on pairs and looser ones on triples. The bases are jun-cc-pV(n+d)Z for H, B to F and Al to Cl, cc-pwCVnZ for the d block, and aug-cc-pwCVnZ less its highest diffuse shell for the heavier p block, with core potentials from Cu on. The d block's outer cores and the heavier p block's d shells are correlated, and other cores are frozen. On 14 small reactions of ours, the local approximation was 0.014 eV (0.6% of their mean size) from canonical CCSD(T) on average, and at most 0.04 eV (3%), and bound every complex a little too weakly.", "charges_and_bond_orders": "Charges, Wiberg's bond orders (both in intrinsic atomic orbitals) and frontier levels are ωB97M-V's in SMD. Atoms are numbered by their lines in that point's own structure, and angles are in degrees.", "free_energies": "A free energy adds to each method's energy the zero-point and thermal terms of a rigid rotor and harmonic oscillator, with Grimme's free-rotor entropy for soft modes, at 1 mol/L. Each state is the lowest arrangement that was found for it, with no symmetry number or entropy of conformers, so values are for one bond. Changes of conformer and of hydrogen bonds, the moves of protons away from an intermediate's centre or within the reactants' and products' complexes, and a metal's uptake of water are all taken to be fast.", "barriers_and_rates": "The barrier is the largest rise in free energy along the path, from the separate reactants, their complex, or any intermediate that is reached before that rise's top. B3LYP-D4, with estimated thermal terms, judges which minima off the path are so reached. But where such a minimum seemed deep enough to raise the barrier, and its way in lay within about 30 kJ/mol of that top, ωB97M-V at 25 °C settles it for all methods. Every method's barrier is along the path that is lowest by ωB97M-V, which needn't be its own lowest. Rates are Eyring's, with no tunnelling or recrossing. The continuum is that of pure water at 25 °C at every temperature, which is a rough stand-in for a hot or concentrated bath, and its own entropy is counted in the energy. Bringing molecules together costs a gas's entropy here, so a barrier from the separate reactants probably grows too fast with temperature, by roughly 15 kJ/mol in 100 K, and these rates give no reliable activation energy."}, "known_errors": "These calculations missed their check against measurements, in every method. On 31 measured rates of molecules in water, ωB97M-V's barriers are 13 kJ/mol (17%) off on average, which is over a hundredfold in rate. It orders 49 of 53 clearly different pairs of molecules' rates rightly, but its differences are about as far off as the measured ones are large. Against 19 etch rates of Si, Ge and their compounds, each taken as one site's barrier, it's 27 kJ/mol (30%) off, and orders only 16 of 21 clear pairs rightly, so it doesn't predict selectivities. Its 22 activation energies are 30 kJ/mol (51%) too low on average. No molecule tested an oxidation, fluoride's attack on Si, or any bond of Si or Ge but Si–O, and nothing tested HfO₂, ZrO₂, a low-k film or any III–V compound but AlN. For Si–Si and Si–H bonds, ωB97M-V's barriers are 4 kJ/mol (5%) off on average against five etch rates of silicon, in baths with no oxidant. In our oxidations by peroxides, ωB97M-V is on average 14 kJ/mol (about 12% of the barrier) above CCSD(T) at 100 highest saddles whose O–O is over 1.7 Å, by up to 49, but on average level with it at 292 shorter ones. So a barrier with a long O–O is probably too high, and its choice between two mechanisms with unlike O–O lengths is unreliable. The products' complex is the lowest oxidised form that was found, which may lie further steps beyond the last saddle. In our own tests, three new searches in place of the one, with an earlier and less thorough way of following them up, moved 102 barriers by 4 kJ/mol (6%) on average, 13 of them by over 10, and by at most 26. Converging and vibrating the structures again in a triple-zeta basis on every atom moved 21 smaller cases' barriers by 1.2 kJ/mol (1.4%) on average, and by at most 4. The forces leave out the grid's response. Adding it, on a finer grid, moved 34 structures' free energies by 0.3 kJ/mol on average (0.4% of a typical barrier), and by at most 3.", "separate_reactants": {"about": "The zero of every level is the cluster alone at 1 mol/L, and the etchant together with its waters at 1 mol/L, each in the continuum.", "cluster": {"centre": "Si5", "centre's_charge": 0.22, "centre's_neighbours": [{"atoms": "Si5–Si4", "group": "SiH₂(Si), which leaves", "length_ang": 2.348, "bond_order": 1.0, "charge": 0.22}, {"atoms": "Si5–Si6", "group": "SiH₂(Si)", "length_ang": 2.348, "bond_order": 1.0, "charge": 0.22, "angle_from_the_leaving_atom": 110}, {"atoms": "Si5–H15", "group": "H", "length_ang": 1.489, "bond_order": 0.96, "charge": -0.12, "angle_from_the_leaving_atom": 109}, {"atoms": "Si5–H16", "group": "H", "length_ang": 1.49, "bond_order": 0.96, "charge": -0.1, "angle_from_the_leaving_atom": 111}], "highest_filled_eV": -9.508, "lowest_empty_eV": 0.819}, "etchant_with_its_waters": {"molecules": "H₂O₂ + 3 H₂O", "highest_filled_eV": -10.452}}, "mechanism": "oxidation in several steps", "lowest_path_found": [{"point": "the reactants' complex", "molecules": "Si₆H₁₂ + H₂O₂ + 3 H₂O", "free_energy_at_25_C_kJ_per_mol": {"ωB97M-V": 29.5, "PBE0-D3(BJ)": 29.5, "r²SCAN-D4": 29.9, "LC-ωPBE-D3(BJ)": 29.8, "ωB97M-V in C-PCM": 37.8}, "energy_without_thermal_terms_by_ωB97M-V_kJ_per_mol": -20.8, "centre": "Si5", "centre's_charge": 0.22, "centre's_neighbours": [{"atoms": "Si5–Si4", "group": "SiH₂(Si), which leaves", "length_ang": 2.348, "bond_order": 1.0, "charge": 0.21}, {"atoms": "Si5–Si6", "group": "SiH₂(Si)", "length_ang": 2.35, "bond_order": 1.0, "charge": 0.21, "angle_from_the_leaving_atom": 110}, {"atoms": "Si5–H20", "group": "H", "length_ang": 1.487, "bond_order": 0.96, "charge": -0.11, "angle_from_the_leaving_atom": 109}, {"atoms": "Si5–H21", "group": "H", "length_ang": 1.49, "bond_order": 0.96, "charge": -0.1, "angle_from_the_leaving_atom": 110}]}, {"point": "saddle 1", "what": "Between the two ends of its descents, Si5–O8 forms, H25 moves from O8 to O9 and H28 moves from O9 to O10.", "unstable_mode_per_cm": "486i", "that_mode_mostly_changes": ["O9–H28", "O10–H28"], "free_energy_at_25_C_kJ_per_mol": {"ωB97M-V": 105.4, "PBE0-D3(BJ)": 97.2, "r²SCAN-D4": 86.5, "LC-ωPBE-D3(BJ)": 109.1, "ωB97M-V in C-PCM": 114.3}, "energy_without_thermal_terms_by_ωB97M-V_kJ_per_mol": 55.9, "note": "By ωB97M-V, with the thermal terms, it lies under a neighbouring minimum, and so is no barrier from that side.", "centre": "Si5", "centre's_charge": 0.44, "centre's_neighbours": [{"atoms": "Si5–Si4", "group": "SiH₂(Si), which leaves", "length_ang": 2.36, "bond_order": 0.94, "charge": 0.16}, {"atoms": "Si5–Si6", "group": "SiH₂(Si)", "length_ang": 2.453, "bond_order": 0.82, "charge": 0.08, "angle_from_the_leaving_atom": 95}, {"atoms": "Si5–O8", "group": "O(O)", "length_ang": 2.021, "bond_order": 0.29, "charge": -0.5, "hydrogen_bonds_accepted": 2, "angle_from_the_leaving_atom": 85}, {"atoms": "Si5–H20", "group": "H", "length_ang": 1.491, "bond_order": 0.92, "charge": -0.15, "angle_from_the_leaving_atom": 121}, {"atoms": "Si5–H21", "group": "H", "length_ang": 1.496, "bond_order": 0.9, "charge": -0.17, "angle_from_the_leaving_atom": 121}], "other_changing_bonds": [{"atoms": "O8–H25", "length_ang": 1.557, "bond_order": 0.18}, {"atoms": "O9–H25", "length_ang": 1.026, "bond_order": 0.66}, {"atoms": "O9–H28", "length_ang": 1.259, "bond_order": 0.38}, {"atoms": "O10–H28", "length_ang": 1.166, "bond_order": 0.46}]}, {"point": "intermediate 1", "what": "an adduct", "molecules": "Si₆H₁₃O₂⁻ + H₃O⁺ + 2 H₂O", "free_energy_at_25_C_kJ_per_mol": {"ωB97M-V": 107.0, "PBE0-D3(BJ)": 99.9, "r²SCAN-D4": 89.5, "LC-ωPBE-D3(BJ)": 112.4, "ωB97M-V in C-PCM": 116.8}, "energy_without_thermal_terms_by_ωB97M-V_kJ_per_mol": 53.2, "centre": "Si5", "centre's_charge": 0.46, "centre's_neighbours": [{"atoms": "Si5–Si4", "group": "SiH₂(Si), which leaves", "length_ang": 2.363, "bond_order": 0.93, "charge": 0.15}, {"atoms": "Si5–Si6", "group": "SiH₂(Si)", "length_ang": 2.464, "bond_order": 0.81, "charge": 0.07, "angle_from_the_leaving_atom": 94}, {"atoms": "Si5–O8", "group": "O(O)", "length_ang": 1.983, "bond_order": 0.31, "charge": -0.51, "hydrogen_bonds_accepted": 2, "angle_from_the_leaving_atom": 85}, {"atoms": "Si5–H20", "group": "H", "length_ang": 1.496, "bond_order": 0.9, "charge": -0.17, "angle_from_the_leaving_atom": 121}, {"atoms": "Si5–H21", "group": "H", "length_ang": 1.492, "bond_order": 0.91, "charge": -0.15, "angle_from_the_leaving_atom": 121}]}, {"point": "saddle 2", "what": "Between the two ends of its descents, Si4–O8 forms, Si5–Si4 breaks, O7–O8 breaks and H30 moves from O11 to O7.", "unstable_mode_per_cm": "434i", "that_mode_mostly_changes": ["O7–O8", "Si4–O8"], "free_energy_at_25_C_kJ_per_mol": {"ωB97M-V": 128.7, "PBE0-D3(BJ)": 114.6, "r²SCAN-D4": 88.7, "LC-ωPBE-D3(BJ)": 150.3, "ωB97M-V in C-PCM": 140.1}, "energy_without_thermal_terms_by_ωB97M-V_kJ_per_mol": 80.0, "centre": "Si5", "centre's_charge": 0.6, "centre's_neighbours": [{"atoms": "Si5–Si4", "group": "SiH₂(Si), which leaves", "length_ang": 2.448, "bond_order": 0.73, "charge": 0.16}, {"atoms": "Si5–Si6", "group": "SiH₂(Si)", "length_ang": 2.448, "bond_order": 0.8, "charge": 0.08, "angle_from_the_leaving_atom": 92}, {"atoms": "Si5–O8", "group": "O(O)", "length_ang": 1.784, "bond_order": 0.49, "charge": -0.59, "hydrogen_bonds_accepted": 0, "angle_from_the_leaving_atom": 71}, {"atoms": "Si5–H20", "group": "H", "length_ang": 1.496, "bond_order": 0.91, "charge": -0.17, "angle_from_the_leaving_atom": 118}, {"atoms": "Si5–H21", "group": "H", "length_ang": 1.511, "bond_order": 0.84, "charge": -0.21, "angle_from_the_leaving_atom": 132}], "other_changing_bonds": [{"atoms": "Si4–O8", "length_ang": 2.518, "bond_order": 0.16}, {"atoms": "O7–O8", "length_ang": 1.608, "bond_order": 0.81}, {"atoms": "O7–H30", "length_ang": 1.477, "bond_order": 0.21}, {"atoms": "O11–H30", "length_ang": 1.045, "bond_order": 0.62}]}, {"point": "the products' complex", "molecules": "Si₆H₁₂O + 4 H₂O", "free_energy_at_25_C_kJ_per_mol": {"ωB97M-V": -453.5, "PBE0-D3(BJ)": -429.3, "r²SCAN-D4": -441.4, "LC-ωPBE-D3(BJ)": -442.5, "ωB97M-V in C-PCM": -452.5}, "energy_without_thermal_terms_by_ωB97M-V_kJ_per_mol": -511.0, "centre": "Si5", "centre's_charge": 0.85, "centre's_neighbours": [{"atoms": "Si5–Si4", "group": "SiH₂(O)(Si), which leaves", "length_ang": 3.133, "bond_order": 0, "charge": 0.85}, {"atoms": "Si5–Si6", "group": "SiH₂(Si)", "length_ang": 2.345, "bond_order": 0.97, "charge": 0.18}, {"atoms": "Si5–O8", "group": "O(Si)", "length_ang": 1.665, "bond_order": 0.7, "charge": -1.0, "hydrogen_bonds_accepted": 1}, {"atoms": "Si5–H20", "group": "H", "length_ang": 1.485, "bond_order": 0.92, "charge": -0.15}, {"atoms": "Si5–H21", "group": "H", "length_ang": 1.487, "bond_order": 0.92, "charge": -0.15}]}], "barrier": {"at_25_C_kJ_per_mol": {"ωB97M-V": 128.7, "PBE0-D3(BJ)": 114.6, "r²SCAN-D4": 89.5, "LC-ωPBE-D3(BJ)": 150.3, "ωB97M-V in C-PCM": 140.1}, "range_over_the_methods_kJ_per_mol": 60.8, "that_range_as_percent_of_ωB97M-V's_barrier": 47, "by_ωB97M-V_it_runs": "from the separate reactants to saddle 2", "its_parts_by_ωB97M-V_kJ_per_mol": {"energy_in_a_vacuum": 76.4, "the_continuum": 3.7, "zero_point_energy": -3.4, "thermal_enthalpy": 0.6, "minus_T_times_entropy": 51.5}, "the_same_rise_by_the_structures'_B3LYP-D4_kJ_per_mol": 131.2}, "rates": [{"celsius": 25, "barrier_by_ωB97M-V_kJ_per_mol": 128.7, "log10_of_the_rate_per_second_with_1_mol_per_L_of_etchant": {"ωB97M-V": -9.7, "PBE0-D3(BJ)": -7.3, "r²SCAN-D4": -2.9, "LC-ωPBE-D3(BJ)": -13.5, "ωB97M-V in C-PCM": -11.7}, "log10_of_the_dilute_rate_constant_from_the_separate_reactants_by_ωB97M-V_L_per_mol_s": -9.7}, {"celsius": 80, "barrier_by_ωB97M-V_kJ_per_mol": 138.9, "log10_of_the_rate_per_second_with_1_mol_per_L_of_etchant": {"ωB97M-V": -7.7, "PBE0-D3(BJ)": -5.6, "r²SCAN-D4": -1.9, "LC-ωPBE-D3(BJ)": -10.9, "ωB97M-V in C-PCM": -9.4}}], "another_path": {"mechanism": "oxidation in several steps", "points": ["the reactants' complex", {"point": "saddle 3", "what": "Between the two ends of its descents, Si4–O8 forms, H26 moves from O8 to O9 and H27 moves from O9 to O11.", "unstable_mode_per_cm": "445i", "that_mode_mostly_changes": ["O9–H27", "O11–H27"], "free_energy_at_25_C_kJ_per_mol": {"ωB97M-V": 105.5, "PBE0-D3(BJ)": 97.5, "r²SCAN-D4": 87.8, "LC-ωPBE-D3(BJ)": 109.6, "ωB97M-V in C-PCM": 115.6}, "energy_without_thermal_terms_by_ωB97M-V_kJ_per_mol": 57.3, "note": "By ωB97M-V, with the thermal terms, it lies under a neighbouring minimum, and so is no barrier from that side.", "centre": "Si5", "centre's_charge": 0.16, "centre's_neighbours": [{"atoms": "Si5–Si4", "group": "SiH₂(O)(Si), which leaves", "length_ang": 2.358, "bond_order": 0.94, "charge": 0.45}, {"atoms": "Si5–Si6", "group": "SiH₂(Si)", "length_ang": 2.354, "bond_order": 1.0, "charge": 0.21, "angle_from_the_leaving_atom": 108}, {"atoms": "Si5–H20", "group": "H", "length_ang": 1.491, "bond_order": 0.95, "charge": -0.11, "angle_from_the_leaving_atom": 117}, {"atoms": "Si5–H21", "group": "H", "length_ang": 1.491, "bond_order": 0.95, "charge": -0.12, "angle_from_the_leaving_atom": 109}], "other_changing_bonds": [{"atoms": "Si4–O8", "length_ang": 2.001, "bond_order": 0.3}, {"atoms": "O8–H26", "length_ang": 1.563, "bond_order": 0.17}, {"atoms": "O9–H26", "length_ang": 1.024, "bond_order": 0.67}, {"atoms": "O9–H27", "length_ang": 1.262, "bond_order": 0.37}, {"atoms": "O11–H27", "length_ang": 1.163, "bond_order": 0.47}]}, {"point": "intermediate 2", "what": "an intermediate with the bond whole", "molecules": "Si₆H₁₃O₂⁻ + H₃O⁺ + 2 H₂O", "free_energy_at_25_C_kJ_per_mol": {"ωB97M-V": 106.7, "PBE0-D3(BJ)": 99.8, "r²SCAN-D4": 90.4, "LC-ωPBE-D3(BJ)": 112.3, "ωB97M-V in C-PCM": 117.7}, "energy_without_thermal_terms_by_ωB97M-V_kJ_per_mol": 55.3, "centre": "Si5", "centre's_charge": 0.15, "centre's_neighbours": [{"atoms": "Si5–Si4", "group": "SiH₂(O)(Si), which leaves", "length_ang": 2.36, "bond_order": 0.93, "charge": 0.46}, {"atoms": "Si5–Si6", "group": "SiH₂(Si)", "length_ang": 2.354, "bond_order": 1.0, "charge": 0.21, "angle_from_the_leaving_atom": 107}, {"atoms": "Si5–H20", "group": "H", "length_ang": 1.492, "bond_order": 0.95, "charge": -0.12, "angle_from_the_leaving_atom": 118}, {"atoms": "Si5–H21", "group": "H", "length_ang": 1.491, "bond_order": 0.95, "charge": -0.12, "angle_from_the_leaving_atom": 109}]}, {"point": "saddle 4", "what": "Between the two ends of its descents, Si5–O8 forms, Si5–Si4 breaks, O7–O8 breaks and H27 moves from O9 to O7.", "unstable_mode_per_cm": "447i", "that_mode_mostly_changes": ["O7–O8", "Si5–O8"], "free_energy_at_25_C_kJ_per_mol": {"ωB97M-V": 131.0, "PBE0-D3(BJ)": 117.4, "r²SCAN-D4": 91.2, "LC-ωPBE-D3(BJ)": 152.8, "ωB97M-V in C-PCM": 142.8}, "energy_without_thermal_terms_by_ωB97M-V_kJ_per_mol": 81.4, "centre": "Si5", "centre's_charge": 0.17, "centre's_neighbours": [{"atoms": "Si5–Si4", "group": "SiH₂(O)(Si), which leaves", "length_ang": 2.437, "bond_order": 0.74, "charge": 0.6}, {"atoms": "Si5–Si6", "group": "SiH₂(Si)", "length_ang": 2.353, "bond_order": 1.0, "charge": 0.2, "angle_from_the_leaving_atom": 106}, {"atoms": "Si5–O8", "group": "O(O)(Si)", "length_ang": 2.525, "bond_order": 0.16, "charge": -0.59, "hydrogen_bonds_accepted": 0, "angle_from_the_leaving_atom": 42}, {"atoms": "Si5–H20", "group": "H", "length_ang": 1.497, "bond_order": 0.92, "charge": -0.14, "angle_from_the_leaving_atom": 106}, {"atoms": "Si5–H21", "group": "H", "length_ang": 1.491, "bond_order": 0.94, "charge": -0.12, "angle_from_the_leaving_atom": 124}], "other_changing_bonds": [{"atoms": "Si4–O8", "length_ang": 1.784, "bond_order": 0.48}, {"atoms": "O7–O8", "length_ang": 1.615, "bond_order": 0.81}, {"atoms": "O7–H27", "length_ang": 1.469, "bond_order": 0.21}, {"atoms": "O9–H27", "length_ang": 1.047, "bond_order": 0.62}]}, "the products' complex"], "barrier_at_25_C_kJ_per_mol": {"ωB97M-V": 131.0, "PBE0-D3(BJ)": 117.4, "r²SCAN-D4": 91.2, "LC-ωPBE-D3(BJ)": 152.8, "ωB97M-V in C-PCM": 142.8}}, "net_reaction": {"about": "That bond's reaction with the neutral reagent, between separate molecules in the continuum with no explicit water, each at 1 mol/L but for water, which is pure. The path's own products may differ from these, as by taking up water. Against eight measured equilibria, ωB97M-V's net reactions are 28 kJ/mol (109%) too favourable for the four in which HF replaces a borate's OH, and 6 (47%) off on average for the rest.", "smiles": "OO + [SiH2]1[SiH2][SiH2][SiH2][SiH2][SiH2]1 >> O + O1[SiH2][SiH2][SiH2][SiH2][SiH2][SiH2]1", "free_energy_at_25_C_kJ_per_mol": {"ωB97M-V": -477.0, "PBE0-D3(BJ)": -450.8, "r²SCAN-D4": -464.4, "LC-ωPBE-D3(BJ)": -465.8, "CCSD(T)": -483.4, "ωB97M-V in C-PCM": -479.1}, "energy_without_thermal_terms_by_ωB97M-V_kJ_per_mol": -492.2}, "other_saddles_or_held_points": {"about": "These are the structures' own B3LYP-D4 energies, with no thermal terms, above the reactants' complex. None is on the paths above.", "list": [{"between": ["the reactants' complex", "the products' complex"], "is_a_saddle": true, "energy_kJ_per_mol": 104.1, "changing_bonds_ang": ["Si–Si 2.48", "Si–O 1.94", "Si–O 2.61", "O–O 1.72", "O–H 1.04", "O–H 1.53"]}]}, "starts_in_the_search": 8062, "series": ["SiH₂ in a ring of SiH₂, in which what changes is the ring's size", "SiH₂–SiH₂ in the ring SiH₂(SiH₂)₅ with each etchant"], "structures_ang": {"the separate cluster": ["Si 1.718 -1.123 0.917", "Si 2.062 0.831 -0.339", "Si 0.193 2.237 -0.129", "Si -1.718 1.124 -0.917", "Si -2.062 -0.831 0.338", "Si -0.193 -2.237 0.129", "H 1.510 -0.752 2.344", "H 2.912 -2.012 0.844", "H 3.300 1.531 0.107", "H 2.234 0.463 -1.771", "H 0.000 2.575 1.308", "H 0.406 3.509 -0.875", "H -2.912 2.012 -0.844", "H -1.510 0.753 -2.344", "H -2.234 -0.463 1.771", "H -3.300 -1.531 -0.107", "H -0.406 -3.508 0.876", "H 0.001 -2.576 -1.308"], "the reactants' complex": ["Si -2.002 0.193 -2.191", "Si -2.959 -0.220 -0.086", "Si -1.316 -0.863 1.461", "Si -0.277 -2.828 0.707", "Si 0.809 -2.399 -1.330", "Si -0.754 -1.660 -2.922", "O 1.355 1.594 -1.195", "O 2.651 1.958 -0.673", "O -0.156 3.120 0.429", "O 2.716 0.436 1.611", "O 1.116 2.429 2.755", "H -1.130 1.393 -2.106", "H -3.075 0.483 -3.184", "H -3.690 0.988 0.391", "H -3.946 -1.328 -0.216", "H -1.921 -1.068 2.807", "H -0.294 0.209 1.574", "H -1.312 -3.878 0.496", "H 0.692 -3.337 1.719", "H 1.857 -1.367 -1.115", "H 1.478 -3.632 -1.831", "H -0.075 -1.343 -4.210", "H -1.703 -2.781 -3.177", "H 0.737 2.160 -0.651", "H 2.737 1.369 0.120", "H -1.071 2.804 0.488", "H 0.249 2.903 1.307", "H 3.589 0.238 1.987", "H 2.274 -0.424 1.526", "H 1.702 3.134 3.070", "H 1.719 1.719 2.437"], "saddle 1": ["Si 2.571 -1.383 -2.924", "Si 0.421 -2.254 -3.285", "Si -0.913 -1.851 -1.396", "Si -0.869 0.439 -0.868", "Si 1.259 0.985 -0.004", "Si 2.404 0.839 -2.169", "O 1.271 1.232 2.877", "O 0.332 0.994 1.792", "O -1.139 -0.885 2.755", "O -3.084 0.528 3.016", "O -1.739 2.619 2.352", "H 3.388 -1.571 -4.161", "H 3.212 -2.222 -1.868", "H -0.209 -1.551 -4.439", "H 0.447 -3.708 -3.616", "H -2.310 -2.313 -1.641", "H -0.394 -2.629 -0.234", "H -1.079 1.198 -2.135", "H -2.028 0.748 0.017", "H 1.635 2.404 0.256", "H 2.145 -0.055 0.604", "H 3.817 1.346 -2.099", "H 1.795 1.602 -3.309", "H 1.873 0.467 2.813", "H -0.500 -0.212 2.318", "H -1.263 -1.614 2.126", "H -2.657 1.428 2.772", "H -2.203 -0.224 2.880", "H -3.763 0.343 2.344", "H -0.909 2.112 2.129", "H -1.507 3.190 3.100"], "intermediate 1": ["Si 1.720 -0.564 -3.735", "Si -0.296 -1.760 -3.614", "Si -1.031 -1.819 -1.385", "Si -1.149 0.366 -0.522", "Si 1.043 1.189 -0.202", "Si 1.476 1.489 -2.609", "O 1.889 1.136 2.533", "O 0.713 0.847 1.723", "O -0.093 -1.454 2.771", "O -2.006 -0.302 3.889", "O -1.222 1.947 3.159", "H 2.142 -0.461 -5.165", "H 2.759 -1.391 -3.051", "H -1.339 -1.054 -4.413", "H -0.176 -3.139 -4.168", "H -2.357 -2.497 -1.295", "H -0.078 -2.618 -0.561", "H -1.833 1.212 -1.541", "H -2.028 0.352 0.682", "H 2.212 0.265 -0.064", "H 1.288 2.622 0.133", "H 2.757 2.234 -2.863", "H 0.452 2.248 -3.401", "H 2.517 0.445 2.252", "H 0.259 -0.648 2.287", "H -0.346 -2.094 2.087", "H -1.748 0.699 3.629", "H -1.236 -0.883 3.450", "H -1.946 -0.394 4.856", "H -0.484 1.630 2.554", "H -1.861 2.398 2.584"], "saddle 2": ["Si 0.892 -1.292 -2.988", "Si -1.352 -1.813 -2.541", "Si -2.029 -0.772 -0.549", "Si -1.518 1.523 -0.624", "Si 0.911 1.798 -0.511", "Si 1.204 1.033 -2.818", "O 1.290 2.138 2.330", "O 0.233 1.965 1.130", "O 1.737 -1.575 1.174", "O -1.510 -0.573 3.631", "O 1.025 -0.193 3.245", "H 1.280 -1.876 -4.307", "H 1.726 -1.981 -1.960", "H -2.203 -1.279 -3.643", "H -1.584 -3.286 -2.481", "H -3.488 -1.002 -0.332", "H -1.324 -1.411 0.602", "H -1.915 1.989 -1.989", "H -2.441 2.232 0.311", "H 1.466 3.171 -0.715", "H 2.022 0.871 -0.074", "H 2.616 1.292 -3.264", "H 0.344 1.644 -3.881", "H 0.822 2.812 2.854", "H 1.954 -0.870 0.536", "H 0.967 -2.024 0.788", "H 1.295 -0.780 2.454", "H -1.878 -1.062 2.876", "H -1.712 -1.122 4.406", "H 1.136 0.797 2.927", "H 0.034 -0.355 3.413"], "the products' complex": ["Si -1.326 2.306 -1.482", "Si -0.814 0.058 -1.937", "Si 1.478 -0.228 -2.364", "Si 2.764 0.188 -0.435", "Si 1.434 2.512 1.191", "Si -0.845 2.843 0.752", "O -2.246 -1.024 2.035", "O 1.837 0.971 0.707", "O 0.471 -3.109 0.192", "O -2.267 -3.255 0.406", "O 0.515 -1.161 2.115", "H -2.770 2.555 -1.751", "H -0.536 3.191 -2.383", "H -1.230 -0.781 -0.786", "H -1.584 -0.390 -3.132", "H 1.874 0.720 -3.443", "H 1.751 -1.609 -2.849", "H 3.947 1.036 -0.740", "H 3.223 -1.079 0.184", "H 1.756 2.632 2.635", "H 2.269 3.483 0.433", "H -1.654 1.966 1.643", "H -1.202 4.260 1.045", "H -2.524 -0.244 1.530", "H 0.952 -3.885 0.516", "H -2.651 -3.095 -0.469", "H -0.461 -1.010 2.117", "H -2.353 -1.785 1.413", "H -1.289 -3.278 0.256", "H 0.902 -0.367 1.703", "H 0.579 -2.422 0.899"], "saddle 3": ["Si 1.299 -2.807 -2.033", "Si -0.265 -2.116 -3.637", "Si -0.582 0.208 -3.350", "Si -0.049 1.103 -1.120", "Si -1.165 -0.639 0.013", "Si 0.283 -2.494 0.068", "O 1.190 3.011 0.657", "O 0.350 1.822 0.705", "O -1.354 2.411 2.549", "O 1.617 0.419 2.634", "O -0.305 1.019 4.227", "H 1.748 -4.220 -2.187", "H 2.511 -1.944 -2.112", "H -1.525 -2.863 -3.347", "H 0.160 -2.520 -5.011", "H 0.279 0.837 -4.410", "H -1.985 0.476 -3.814", "H 1.422 0.982 -1.324", "H -0.652 2.439 -1.415", "H -1.636 -0.365 1.401", "H -2.363 -1.032 -0.783", "H 1.316 -2.277 1.123", "H -0.465 -3.729 0.439", "H 0.593 3.681 0.275", "H 0.019 1.553 4.973", "H -0.751 2.195 1.750", "H -0.864 1.707 3.475", "H 1.215 0.871 1.842", "H 1.684 -0.519 2.395", "H -2.240 2.083 2.325", "H 0.513 0.707 3.693"], "intermediate 2": ["Si 1.296 -2.820 -2.030", "Si -0.271 -2.127 -3.630", "Si -0.575 0.200 -3.342", "Si -0.025 1.116 -1.113", "Si -1.155 -0.625 0.011", "Si 0.290 -2.482 0.071", "O 1.216 3.007 0.634", "O 0.372 1.820 0.682", "O -1.410 2.453 2.545", "O 1.582 0.461 2.626", "O -0.286 0.963 4.199", "H 1.734 -4.238 -2.173", "H 2.516 -1.968 -2.121", "H -1.532 -2.870 -3.332", "H 0.146 -2.539 -5.004", "H 0.286 0.817 -4.410", "H -1.977 0.470 -3.811", "H 1.443 0.979 -1.344", "H -0.629 2.445 -1.434", "H -1.632 -0.361 1.400", "H -2.350 -1.015 -0.790", "H 1.330 -2.254 1.118", "H -0.454 -3.715 0.461", "H 0.590 3.705 0.366", "H 0.034 1.471 4.965", "H -0.817 2.232 1.764", "H -0.837 1.617 3.568", "H 1.190 0.908 1.818", "H 1.669 -0.478 2.398", "H -2.295 2.140 2.301", "H 0.550 0.688 3.606"], "saddle 4": ["Si -2.719 1.115 -0.296", "Si -3.676 -0.980 -0.731", "Si -1.926 -2.415 -1.410", "Si 0.358 -1.745 -0.801", "Si -0.322 -1.343 1.504", "Si -1.269 0.811 1.532", "O 3.152 -1.003 -0.708", "O 1.795 -1.247 0.132", "O 3.203 1.474 -0.298", "O 2.731 1.790 2.234", "O 1.076 2.117 -1.619", "H -1.932 1.556 -1.482", "H -3.715 2.185 -0.002", "H -4.285 -1.450 0.547", "H -4.788 -0.872 -1.721", "H -2.307 -3.786 -0.934", "H -2.039 -2.488 -2.907", "H 0.362 -0.600 -1.775", "H 0.965 -2.968 -1.421", "H -1.446 -2.294 1.776", "H 0.595 -1.462 2.674", "H -2.044 1.032 2.789", "H -0.183 1.836 1.514", "H 3.775 -1.508 -0.157", "H 0.442 2.641 -1.102", "H 3.030 1.624 0.694", "H 3.256 0.440 -0.454", "H 1.774 1.906 2.360", "H 3.132 2.588 2.614", "H 2.369 1.785 -0.798", "H 0.634 1.258 -1.753"]}, "run_times": ["search by a learned potential (OrbMol-v2) plus a model of solvation (31 atoms): 762 s on 32 vCPUs (Intel Xeon).", "convergence of saddles, with the descents to their ends, by B3LYP-D4 in C-PCM water, in PySCF, 5 runs (31 atoms): 1,062 to 1,922 s each on 16 vCPUs (AMD EPYC, Intel Xeon).", "relaxation of the lowest candidates by B3LYP-D4 in C-PCM water, in PySCF, 4 runs (31 atoms): 560 to 821 s each on 16 vCPUs (AMD EPYC, Intel Xeon).", "vibrations by B3LYP-D4 in C-PCM water, in PySCF, 8 runs (31 atoms): 658 to 1,476 s each on 32 vCPUs (AMD EPYC, Intel Xeon).", "def2-TZVPD single points in PySCF, in four functionals in SMD water, and in ωB97M-V also in C-PCM and a vacuum, 9 runs (31 atoms): 638 to 1,053 s each on 8 vCPUs (AMD EPYC, Intel Xeon).", "search by a learned potential (OrbMol-v2) plus a model of solvation, 3 runs (13 to 19 atoms): 30 to 121 s each on 16 vCPUs (AMD EPYC).", "relaxation of the lowest candidates by B3LYP-D4 in C-PCM water, in PySCF, 2 runs (18 to 19 atoms): 118 to 253 s each on 8 vCPUs (AMD EPYC).", "vibrations by B3LYP-D4 in C-PCM water, in PySCF, 2 runs (18 to 19 atoms): 221 to 320 s each on 16 vCPUs (AMD EPYC).", "relaxation of the lowest candidates by B3LYP-D4 in C-PCM water, in PySCF, 3 runs (3 to 13 atoms): 17 to 130 s each on 4 vCPUs (AMD EPYC).", "vibrations by B3LYP-D4 in C-PCM water, in PySCF, 3 runs (3 to 13 atoms): 7 to 184 s each on 4 vCPUs (AMD EPYC, Intel Xeon).", "search by a learned potential (OrbMol-v2) plus a model of solvation, 2 runs (3 to 4 atoms): 10 to 60 s each on 4 vCPUs (AMD EPYC).", "def2-TZVPD single points in PySCF, in four functionals in SMD water, and in ωB97M-V also in C-PCM and a vacuum, 5 runs (3 to 19 atoms): 18 to 282 s each on 4 vCPUs (AMD EPYC, Intel Xeon)."]}